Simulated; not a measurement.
{"formula": "SrRh12B6", "space_group": "R-3m", "property": "optical response and colour of a metal", "method": {"name": "r²SCAN", "program": "dft", "known_error": "In our tests on 21 metals, its reflectance near 633 nm missed the measured one by 4 percentage points in the median, but by 19 to 28 in copper, TiN and AuAl₂, and in an earlier test by 38 in VN."}, "notes": ["The spectrum is that of independent particles, without local fields or spin–orbit coupling. The free electrons' damping isn't calculated, but taken as 0.1 eV. The transitions between bands are smeared by 0.1 eV, and their lifetimes, which would smooth peaks and dips, are left out.", "A reflectance is a flat surface's at normal incidence, and the colour is that of its mirror reflection in daylight. They and ε are means over polarisations. The film is free-standing and has that mean ε, and the sunlight is AM1.5G. The sphere is far smaller than the wavelength, and a value for a range is a mean over photon energy.", "The lowest plasmon is taken as the first energy at which ε₁ rises through zero with an ε₂ under 2, or under 5 if that zero is sharp. The strongest peak of energy loss can lie far higher. Over 8 eV ε₁ often grazes zero, so the plasmon can be many eV wide, and another zero could have counted. Its energy hasn't been tested against measurement."], "values": {"unscreened_plasma_energy_of_free_electrons_eV": 3.21, "least_unscreened_plasma_energy_over_polarisations_eV": 3.01, "polarisation_of_plasmon_and_onset": "along c", "lowest_plasmon_eV": 20.23, "interband_onset_eV": null, "reflectance_percent": {"450 nm": 55, "550 nm": 56, "633 nm": 60, "650 nm": 61}, "permittivity_at_633_nm": {"ε1": -5.2, "ε2": 22}, "interband_ε2": {"0.5 eV": 88, "0.75 eV": 53, "1 eV": 39, "1.25 eV": 33, "1.5 eV": 31, "2 eV": 21, "3 eV": 14, "5 eV": 8.0}, "plasmonic_quality_−ε1/ε2_at_633_nm": 0.23, "colour_CIELAB": {"L*": 80, "a*": 2, "b*": 1, "C*": 2}, "sunlight_absorbed_by_an_opaque_piece_percent": 37, "daylight_through_a_10_nm_film_percent": 21, "width_of_hyperbolic_range_eV": 0.0, "absorption_of_a_small_sphere_in_water_um2_per_um3": {"400 to 700 nm": 14, "700 to 1350 nm": 4.5}, "mean_interband_ε2_from_800_to_2500_nm": 44}, "structure": {"cell": {"a": 10.17, "c": 8.052}, "sites": [["Sr", "3a", 0, 0, 0], ["Rh", "18g", 0.3661, 0, 0.5], ["Rh", "18h", 0.0891, 0.9109, 0.3651], ["B", "18h", 0.1451, 0.8549, 0.6225]], "relaxed_in": "r²SCAN", "starting_structure": "a calculated one from the Open Quantum Materials Database"}, "ground_state": {"method": "r²SCAN", "program": "dft", "energy_above_hull_meV_per_atom": 15, "magnetic_order": "none"}, "notes_on_the_results": {"notes": ["The free electrons' plasma energy is 3.21 eV (3.0 across c and 3.6 along c). The plasmon is given for light polarised along c, where the crystal conducts best. That polarisation's ε₁ first rises through zero at 4.84 eV, but with an ε₂ of 7.6 that is too damped to count as a plasmon. The lowest zero that is sharp, or has little loss, is the plasmon at 20.23 eV.", "For light polarised along c, the ε₂ of the transitions between bands is already over 1 at 0.3 eV, the lowest energy that is looked at, so no onset is given. A clear window, in which it stays under 1 just above the plasmon, is looked for only where the plasmon lies under 5 eV.", "The absorption of a small sphere of it in water has no strong, clear peak between 0.5 and 5 eV, but rises to 58 μm² per μm³ by 5 eV. The sphere's plasmon needs ε₁ near −3.5 and a small ε₂.", "From 5.50 eV to 6.40 eV, ε₁ is negative for one polarisation and positive for another, and that is the widest of several such stretches. But to count as hyperbolic it has to be larger in size than ε₂ in both, and no such range is 0.05 eV wide. Within that stretch it comes nearest at 6.16 eV, where ε is −0.93 + 5.8i across c and 0.55 + 7.3i along c."]}, "run_times": {"this_property": ["r²SCAN single point with independent-particle optics (19 atoms, 7×7×7 k-mesh, 262 bands, k·p interpolation between the k-points): 83 s on 16 vCPUs (AMD EPYC)."]}}